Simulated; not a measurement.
{"formula": "KNiNpSe3", "space_group": "P2_1/m", "property": "Bader charges", "method": {"name": "r²SCAN+rVV10, with Bader's analysis of the density", "program": "our DFT code", "known_error": "In our tests on over 100 crystals, our DFT code's and VASP's mean charges of an element differed by 0.01 e in the median, and by about 0.3 e at most, in perchlorates, where our DFT code's match a calculation with all the electrons."}, "notes": ["Sites are numbered by element in the order of the structure's list, and are given only where an element's atoms differ by 0.05 e or more.", "A Bader charge is not an oxidation state: in a salt it's usually smaller, and in an alloy it also counts how the atoms share the space.", "Our own script averages the atoms' charges, and gives any maximum of the density on a bond between two like atoms of a non-metal or metalloid to those atoms.", "Electrons between the atoms, as in an electride, count as an atom's unless the density has a maximum there.", "The values leave out spin–orbit coupling.", "The remaining notes are on the crystal's structure and ground state.", "A partly filled 5f shell has several states in r²SCAN, and a calculation can end in one that is up to 0.1 eV per atom above the lowest, with another gap and another ranking of the magnetic orders.", "The ground state's moments on neptunium are the spins alone, without the orbital moments that spin–orbit coupling brings. The real moments on neptunium, and their order, may be quite different, or they may vanish.", "r²SCAN puts the filled 5f levels of neptunium too high and the empty ones too low, which can close a gap.", "Without a U, r²SCAN+rVV10 can turn an insulating sulfide or selenide with moments into a metal, as r²SCAN did GaV₄S₈ in our tests, though most such metals had no gap in HSE06 either.", "r²SCAN+rVV10 can give a metal moments that are too large, or that the real one lacks, and can choose the wrong order."], "caution": "The crystal's structure or ground state is in some doubt; see the notes after the results.", "structure": {"cell": {"a": 9.065, "b": 4.076, "c": 9.271, "beta": 106.31}, "sites": [["K", "2e", 0.1909, 0.25, 0.2315], ["Ni", "2e", 0.0788, 0.25, 0.5855], ["Np", "2e", 0.6738, 0.25, 0.1604], ["Se", "2e", 0.1114, 0.25, 0.853], ["Se", "2e", 0.5501, 0.25, 0.8345], ["Se", "2e", 0.8076, 0.25, 0.4772]], "relaxed_in": "r²SCAN+rVV10", "starting_structure": "a calculated one from the Alexandria database"}, "values": {"mean_charges_e": {"K": 0.82, "Ni": 0.43, "Np": 1.82, "Se": -1.02}, "charges_of_unlike_sites_e": {"Se1": -1.05, "Se2": -1.17, "Se3": -0.84}, "mean_basin_volumes_Å3": {"K": 21.0, "Ni": 13.6, "Np": 20.8, "Se": 34.7}}, "ground_state": {"method": "r²SCAN+rVV10", "program": "our DFT code", "energy_above_hull_meV_per_atom": 43, "magnetic_order": "antiferromagnetic", "kind_of_order_is_decided_in_this_method": false}, "notes_on_the_results": {"notes": ["The basins leave out 3% of the cell, where the density is under 0.001 electrons per bohr³.", "The remaining notes are on the crystal's structure and ground state.", "The magnetic order is undecided, since the lowest states are too close to rank with confidence."]}, "run_times": {"this_property": ["Our DFT code, r²SCAN+rVV10 single point with Bader charges (24 atoms, 144 k-points, spin-polarised): 5.0 min on 16 vCPUs (Intel Xeon)."]}}